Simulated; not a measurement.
{"formula": "GeV4Te4S4", "space_group": "F-43m", "property": "refractive index and optical absorption", "method": {"name": "r²SCAN by independent particles, moved to HSE06's gap, without excitons, local fields, phonons or spin–orbit coupling", "program": "dft", "known_error": "We have no test on magnets, and in our tests on 54 other crystals with direct gaps over 1.2 eV, it missed the refractive index measured below the gap by 3% on average."}, "notes": ["In a magnet one shift for all transitions is crude, and those within an ion's own shell, which colour many such crystals, are missing. Its magnetic order, with its orbitals, has less symmetry than the given structure, and so adds to any difference between polarisations. Domains, or warmth, would average that part out. If p, d or f levels of Te form a band edge, spin–orbit coupling mixes them, which can brighten a weak or forbidden transition, though not one that parity forbids, and can shrink the spread between polarisations.", "HSE06 can open a false gap in a magnetic chalcogenide, pnictide or intermetallic compound of V, Cr, Fe, Co or Ni that is really a metal, or make a real gap far too wide: in one of our tests three times the measured one.", "The onsets share the error of HSE06's gap. In our tests on 44 magnetic insulators of 3d metals, HSE06 missed the measured gap, mostly an edge of absorption, by 0.7 eV on average, and was usually too wide.", "The remaining notes are on the crystal's structure and ground state.", "r²SCAN can choose the wrong magnetic order, or give one to a crystal that really has none."], "caution": "Some of these results are doubtful; see the notes after them.", "values": {"refractive_index_at_long_wavelengths": 4.07, "electronic_permittivity": 16.6, "refractive_index_at_589_nm": 3.74, "abbe_number": null, "onset_of_direct_absorption_at_1_per_μm_eV": 0.37, "onset_above_band_gap_eV": 0.1, "onset_of_direct_absorption_at_10_per_μm_eV": 0.79, "direct_absorption_at_589_nm_per_μm": 36, "efficiency_of_an_ideal_solar_cell_0.5_μm_thick_by_direct_absorption_percent": 3.8}, "structure": {"cell": {"a": 10.773}, "sites": [["Ge", "4a", 0, 0, 0], ["V", "16e", 0.402, 0.402, 0.402], ["Te", "16e", 0.1372, 0.1372, 0.1372], ["S", "16e", 0.6158, 0.6158, 0.6158]], "relaxed_in": "r²SCAN", "starting_structure": "a calculated one, made by putting other elements into a structure from the Materials Project or the Crystallography Open Database and relaxing it with the learned potential PET-OMat"}, "ground_state": {"method": "r²SCAN", "program": "dft", "energy_above_hull_meV_per_atom": 68, "magnetic_order": "antiferromagnetic"}, "notes_on_the_results": {"notes": ["Every transition is moved up by 0.11 eV, which makes the least direct gap 0.27 eV, as in HSE06. That is also its band gap.", "The transition across r²SCAN's least direct gap is weak: its Kane energy 2|p|²/m is 0.41 eV, as a mean over polarisations. The first transition at that point whose mean Kane energy is 1 eV or more lies 1.85 eV higher.", "Some polarisation reaches 1 per μm at 0.29 eV, and at 0.45 eV all of them do, a spread of 0.16 eV. In between, the strongest absorption falls back to 1.8 per μm, at 0.40 eV.", "Up to 7 eV, the mean ε₂, smoothed, has peaks of 10 at 0.9 eV, 12 at 2.1 eV and 12 at 3.8 eV.", "Light of 589 nm lies above the direct gap, so the index there is the real part of a complex one, which we haven't tested and which can change fast with the wavelength. The mean index doesn't rise from 656 nm to 486, where it is 3.95 and 3.45, so it has no Abbe number.", "Sunlight (AM1.5G) offers 69.0 mA/cm² above the band gap of 0.27 eV, of which a film 500 nm thick on a mirror, with no reflection at its front, absorbs 66.7. With only the radiative loss of a perfect absorber with that gap, a film's efficiency would be 3.8%.", "The order of its spins splits polarisations that the given structure makes alike, so the spread of the onsets is unsure, and the birefringence may owe something to that order.", "The remaining notes are on the crystal's structure and ground state.", "In its magnetic order, a distortion strains the crystal by up to 1.1% and shifts atoms by up to 0.02 Å, which is averaged out in the structure that is given.", "The ground state's band edges weren't searched for again with spin–orbit coupling, so its gap with that may be too wide.", "Calculated moments can open a gap as narrow as this crystal's in one that is really a metal, as r²SCAN's do in TaSe₂, though a real gap may also be wider."]}, "run_times": {"this_property": ["HSE06 single point with band energies, 5 runs (26 atoms, 18 k-points, spin-polarised): from 9.3 min to 31 min (both of those: bands at 5 k-points) on 32 vCPUs, summing to 92 min.", "PBEsol+U single point, 3 runs (26 atoms, 4 k-points, spin-polarised): 12 to 22 s each on 4 vCPUs, summing to 52 s.", "PBEsol+U search for the lowest filling of the orbitals (26 atoms, 4 k-points, spin-polarised, light settings): 10 min on 4 vCPUs (Intel Xeon 6975P-C).", "PBEsol+U single point (26 atoms, 4 k-points, spin-polarised): 16 s on 4 vCPUs (Intel Xeon 6975P-C).", "r²SCAN single point with independent-particle optics, 2 runs (26 atoms, 64 k-points, spin-polarised): 53 s (1 k-point for the optics, 73 empty bands) and 45 min (155 empty bands) on 16 vCPUs (AMD EPYC).", "Together these used 62 vCPU-hours."]}}